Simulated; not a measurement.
{"formula": "Pd4S", "space_group": "P-42_1c", "property": "pair of antisites", "of": {"defect": "Pd and S on each other's sites", "charge": 0}, "method": {"name": "r²SCAN supercell, relaxed in a fixed cell", "program": "dft", "known_error": "It wasn't checked against measurement; in seven tests a larger cell changed it by up to 0.34 eV, and may change it by more where the two atoms aren't neighbours or leave their sites."}, "notes": ["Two nearby atoms of unlike elements, from among Pd and S, were exchanged in a supercell of 80 atoms that repeats every 11.2 Å, and all atoms were relaxed in the fixed cell."], "values": {"energy_to_exchange_two_nearby_atoms_eV": 2.58}, "structure": {"cell": {"a": 5.15, "c": 5.617}, "sites": [["Pd", "8e", 0.1488, 0.2676, 0.3421], ["S", "2a", 0, 0, 0]], "relaxed_in": "r²SCAN", "starting_structure": "a calculated one from the Materials Project"}, "ground_state": {"method": "r²SCAN", "program": "dft", "energy_above_hull_meV_per_atom": 0, "magnetic_order": "none"}, "notes_on_the_results": {"notes": ["The cheapest pair is Pd–S (2.34 Å), whose exchange takes 2.58 eV.", "The mean distance to the atoms that were nearest to each site goes from 2.41 to 2.65 Å with S on Pd's site (1 S and 1 Pd, which end at 2.21 to 3.09 Å) and from 2.41 to 2.63 Å with Pd on S's site (1 S and 7 Pd, which end at 2.21 to 2.94 Å). The distances that shorten by 0.4 Å or more, to under 3.6 Å, are 3 Pd–S from 2.86 to 2.30 Å, 1 Pd–S from 3.15 to 2.70 Å, 1 Pd–Pd from 3.54 to 3.12 Å, 1 Pd–Pd from 3.66 to 3.15 Å, 1 Pd–Pd from 4.02 to 3.25 Å, 1 Pd–S from 3.95 to 3.54 Å and 1 more, which may include new bonds. Besides, 1 S and 1 Pd move by 0.7 to 1.0 Å.", "A learned potential (PET-OMat) gave DFT its first guesses, and found no other low minimum by pushing the atoms around this pair, leaving aside any in which it goes back. Also relaxed: Pd–S (2.49 Å), 0.35 eV higher. The relaxation kept any symmetry that the pair has, which may be all that stops its atoms from going back."]}, "run_times": {"this_property": ["The learned potential PET-OMat, relaxations of a supercell with an antisite pair (80 atoms, 2 defect positions): 49 s on 16 vCPUs (AMD EPYC).", "r²SCAN relaxation in a fixed cell, 4 runs (80 atoms, 3×3×3 k-mesh): from 3.7 min (5 steps) to 6.3 min (7 steps) on 16 vCPUs (AMD EPYC), summing to 19 min.", "r²SCAN single point, 7 runs (80 atoms): from 5.0 min (3×3×3 k-mesh, spin-polarised) to 9.5 min (5×5×5 k-mesh) on 16 vCPUs, summing to 41 min.", "r²SCAN single point, 2 runs (10 atoms): 15 s (216 k-points) and 41 s (1,000 k-points) on 4 vCPUs (AMD EPYC).", "Together these used 16 vCPU-hours.", "Its runs, timed or not, include those on the perfect crystal."]}}